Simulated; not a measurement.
{"step": "Ni(tmeda)Cl2* → NiCl2* + tmeda*", "covered_by": "I*, 6 in the cell, or 3.9 a nm²", "abbreviations": {"tmeda": "tetramethylethylenediamine, C6H16N2"}, "face": "NiSi(111)", "about": "Part of a network of reactions for the thermal atomic layer deposition of NiSi on itself. The slab was cut from the crystal at rev-vdW-DF2's lattice (a = 5.156, b = 3.364, c = 5.600 Å), and is 8.2 Å thick, with its lowest 57% of atoms held and Ni and Si outermost. In rev-vdW-DF2 it had the lowest surface energy, by only 1 to 3%, of 39 endings of 9 low-index faces that aren't polar, each in its smallest cell, at chemical potentials midway between those of the film's equilibria with its two neighbouring solids. In rev-vdW-DF2's tests of this slab with Cl, CO and an adatom, a finer k-mesh than the energies' moved an energy of adsorption by up to 0.01 eV (0.8%), a wider cell (where the site was the same) by 0.009 eV (0.7%), and more held layers by 0.03 eV (2.3%), where the percentages are of those energies' mean size.", "method": "Plane-wave PAW DFT in our DFT code. rev-vdW-DF2 made the structures and vibrations, from starts that learned potentials proposed, and r²SCAN+rVV10, optB88-vdW and RPBE are single points on those structures. optB88-vdW is close kin to rev-vdW-DF2, so their agreement shows little. RPBE has no dispersion, so it binds large fragments too weakly, to the slab and to each other. A star marks what is adsorbed. Energies are electronic, with no zero-point energy unless they say so. PET-MAD ran with D3 dispersion. The slab is Ni56Si64, with its lowest 68 atoms held, in a cell of 1.54 nm² by 30 Å, with a dipole correction. Its k-mesh is 2×2 shifted for structures and 3×3 shifted for energies, which are extrapolated from a Gaussian smearing of 0.2 eV. Each energy had a search for lower electronic states. rev-vdW-DF2's also tested for a magnet, and the other methods have spin only where it found one. In a bond or a structure the slab's atoms are marked (s) and the layer's (l), and z is from the slab's highest atom under the layer alone. Atoms count as bonded within 1.22 times the sum of their covalent radii plus 0.1 Å, and hollows of different stacking aren't told apart. Wavenumbers are with the slab held still, so by the reduced mass the stretch of a bond to one of its atoms is too low, by up to about half where that atom is much the lighter. The layer is held still too, so the stretch of a heavy atom's bond to one of its light atoms can be several times too low. The layer's copies are spectators, and whatever the equation names is added to them. Every structure has that same count, which stay whole on the slab but are arranged anew, and its energy is taken against the layer alone, as its own search arranged it, which needn't be the lowest way. What is added can squeeze the spectators into the rest of a small cell, which can cost more than on a wide face at this coverage. Only a metal atom that is added, bare or in a complex, may bond to spectators, and not if one of its ligands is their like. Any other bond to one counts as another species, and so as another step. Whether such a layer would form, or last at a process's temperature, isn't tested here. Each reactant and product is at its lowest found, in a cell of its own with the whole layer. But Ni(tmeda)Cl2* was sought by landing the free molecule, so a lower form may lie behind a barrier. A path may pass through such a form, and the values still count from the given one.", "the_layer_alone_in_rev-vdW-DF2": {"copies_by_their_bonds": {"I to 1 Si": 4, "I to 1 Ni and 1 Si": 2}}, "search": "The learned potential PET-MAD began 64 scans, and refined the lowest. DFT tried 3 of its lowest paths, and a lower one may exist. Moves between sites, of the spectators too, are taken to be faster than the step.", "known_errors": ["Against 15 barriers of small molecules on Ru, Rh, Ir and NiAl, derived from measurements (three are those of functionals that match molecular beams, one of them RPBE), the mean absolute error was 0.41 eV (46% of the mean size) in rev-vdW-DF2, 0.50 (55%) in r²SCAN+rVV10, 0.35 (39%) in optB88-vdW and 0.16 (18%) in RPBE. On average rev-vdW-DF2 put the 7 from the gas 0.56 eV (77%) too low, the 5 splittings on the surface 0.29 eV (31%) too low and the 3 recombinations 0.28 eV (22%) too high. In rev-vdW-DF2, 29 differences between them of over 0.2 eV (0.87 on average) were 58% off, and 86% had the right sign. So rev-vdW-DF2 missed our pass mark (0.2 eV and 25%, with differences under 50% off and 85% right in sign). RPBE met it. Trends between faces are barely tested. No measured case had a halogen, a precursor or a large ligand, or was on Mo or a silicide.", "In all 26 whole reactions that were checked against tabulated enthalpies (of metal halides, carbonyls and RuO₄), all four methods put the way from the gaseous precursor to the film too far uphill, by a mean 1.6 to 1.9 eV a molecule (47% to 57% of the mean size). Their spread doesn't show this error, and how it's shared among the steps is unknown.", "That check is of clean faces. Among spectators only two values were checked, water's binding among O on Ru and CO's barrier to burning among O on Rh (with 0.44 of a layer, against the measured 0.5), and the mean absolute error was 0.18 eV (20% of the mean size) in rev-vdW-DF2, 0.33 (37%) in r²SCAN+rVV10, 0.18 (21%) in optB88-vdW and 0.27 (30%) in RPBE. These are too few for a pass.", "A lower arrangement may exist. A fragment that is no step's reactant has seldom had such a start.", "Of 161 random states and tops on covered faces, a search twice as long from another seed found one lower by over 0.1 eV for 29 (18%), by 1.12 eV at most, and only a higher one for 25. It found one for 1 of the 2 that had none.", "In 14 random cases with no spin in the narrower cells, VASP's r²SCAN+rVV10 gave the saddles' heights over their two ends within 0.008 eV of this program's on average (1.0% of their mean size), and 0.04 eV at worst."], "outcome": "On the lowest proposed path DFT couldn't converge this step's saddle, so the barrier is only an estimate, which may be too high or too low. The top is no stationary point: DFT relaxed it with its reacting coordinates held where PET-MAD's path was highest, and with springs on any other bond within the adsorbate that was about to part. ", "in_rev-vdW-DF2": {"apart": {"Ni(tmeda)Cl2*": "Cl to 1 Si (×2)"}, "at_the_top": {"bonds_to_the_slab_Å": {"Cl26–Si(s)": [2.19], "Cl27–Ni(s)": [2.35]}, "own_bonds_Å": {"Ni1–N6": 2.11, "C2–N6": 1.48, "N6–C7": 1.48, "N6–C11": 1.48, "C11–C14": 1.51, "Ni1–N17": 2.02, "C14–N17": 1.49, "N17–C18": 1.48, "N17–C22": 1.48, "Ni1–Cl26": 2.25, "Ni1–Cl27": 2.23}, "bader_charge_e": -0.29, "bader_charges_e": {"Ni1": 0.66, "C2": 0.29, "N6": -0.94, "C7": 0.28, "C11": 0.3, "C14": 0.3, "N17": -0.93, "C18": 0.27, "C22": 0.3, "Cl26": -0.68, "Cl27": -0.52}, "work_function_eV": {"the_layer_alone": 4.93, "with_it": 3.69}, "moment_of_the_cell_μB": 0.63, "wavenumbers_cm-1": "47 57 62 68 72 73 99 116 139 171 175 196 209 221 233 243 258 268 276 284 291 303 309 380 394 436 445 460 488 592 762 786 929 934 981 989 1001 1032 1049 1075 1077 1109 1143 1166 1194 1222 1228 1265 1268 1336 1372 1385 1388 1409 1415 1416 1420 1422 1431 1438 1443 1445 1445 1454 1459 2895 2897 2908 2909 2912 2915 2976 2992 2997 3004 3007 3010 3037 3043 3047 3060", "to_the_nearest_spectators_Å": ["H20–I(l) 2.93", "H13–I(l) 3.10", "H19–I(l) 3.39"]}}, "notes": ["Each method takes the free molecule at its own lowest spin, with 0 unpaired electrons in rev-vdW-DF2, but 2 in r²SCAN+rVV10 and 2 in RPBE. On the surface they all began from rev-vdW-DF2's spin, so one that favours another may bind it too weakly, by up to several tenths of an eV.", "Ni(tmeda)Cl2* is bound differently on the clean face (Ni to 1 Si; Cl to 1 Si (×2)), so the two faces' values are of unlike states.", "The clean face's top is no saddle.", "In RPBE the reactant lies above the free molecule at this structure, so barriers and rates from that state mean little there."], "doubts": ["The barrier to getting through the layer from the gas has no estimate here, and may be what limits this step.", "Some of these results are doubtful; see the notes after them."], "notes_on_the_results": {"doubts": ["On PET-MAD 17 of 112 starts of Ni(tmeda)Cl2* on the clean face broke up, so it may split as it lands. Its state is only the lowest that stayed whole."]}, "run_times": ["a search for a fragment's layers with the learned potential PET-MAD (136 atoms): 3,030 s on 16 vCPUs (AMD EPYC).", "anneals by molecular dynamics, and relaxations with a learned potential, and not DFT (126 atoms): 107 s on one shared H100.", "relaxations with a learned potential, and not DFT (126 atoms): 1 s on one shared H100.", "rev-vdW-DF2 relaxation of a slab in our DFT code, 4 runs (126 atoms): 106 to 313 s each on 16 vCPUs (AMD EPYC, Intel Xeon).", "rev-vdW-DF2 single point on a slab in our DFT code, with a search for lower electronic states, 3 runs (126 atoms): 74 to 2,286 s each on 16 vCPUs (AMD EPYC, Intel Xeon).", "a search for a fragment's poses with the learned potential PET-MAD (147 atoms): 1,884 s on 16 vCPUs (AMD EPYC).", "a search for a step's saddles with the learned potential PET-MAD, 2 runs (147 to 153 atoms): 7,147 to 8,507 s each on 16 vCPUs (AMD EPYC, Intel Xeon).", "a search for a fragment's poses among spectators with the learned potential PET-MAD (153 atoms): 857 s on 16 vCPUs (Intel Xeon).", "rev-vdW-DF2 search for a saddle and its ends in our DFT code, with the learned potential PET-MAD choosing the steps (153 atoms): 14,000 s on 16 vCPUs (AMD EPYC).", "r²SCAN+rVV10 single point on a slab in our DFT code, with a search for lower electronic states (126 atoms): 509 s on 16 vCPUs (Intel Xeon).", "optB88-vdW single point on a slab in our DFT code, with a search for lower electronic states (126 atoms): 275 s on 16 vCPUs (Intel Xeon).", "RPBE single point on a slab in our DFT code, with a search for lower electronic states (126 atoms): 74 s on 16 vCPUs (AMD EPYC).", "rev-vdW-DF2 single point on a slab in our DFT code, with a search for lower electronic states (153 atoms): 419 s on 32 vCPUs (AMD EPYC).", "r²SCAN+rVV10 single point on a slab in our DFT code, with a search for lower electronic states (153 atoms): 793 s on 32 vCPUs (AMD EPYC).", "optB88-vdW single point on a slab in our DFT code, with a search for lower electronic states (153 atoms): 332 s on 32 vCPUs (AMD EPYC).", "RPBE single point on a slab in our DFT code, with a search for lower electronic states (153 atoms): 334 s on 32 vCPUs (AMD EPYC).", "rev-vdW-DF2 force constants of an adsorbate by finite differences in our DFT code, 5 runs (153 atoms): 1,645 to 3,737 s each on 16 vCPUs (AMD EPYC, Intel Xeon)."]}